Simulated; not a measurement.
{"formula": "KAsS3", "space_group": "P2_1", "property": "effective masses", "method": {"name": "r²SCAN+rVV10 without spin–orbit coupling or phonons, as the bare bands' conductivity masses, averaged over each edge's carriers at 300 K", "program": "The DFT code and BoltzTraP2 26.3.1", "known_error": "In our tests against HSE06 with spin–orbit coupling, r²SCAN's mean masses were 8% off for the electrons of 12 semiconductors and 13% off for the holes of nine, which were mostly too light."}, "notes": ["A carrier's mass is the harmonic mean over directions.", "The distance to the next band is the least at one k-point, among the states within 0.1 eV of the edge.", "Coordinates of k are in the reciprocal axes of the conventional cell.", "The remaining notes are on the crystal's structure and ground state.", "The gap in r²SCAN+rVV10 is typically 20 to 30% too narrow, by our tests."], "caution": "Some of these results are doubtful; see the notes after them.", "structure": {"cell": {"a": 4.606, "b": 7.442, "c": 7.674, "beta": 98.87}, "sites": [["K", "2a", 0.0523, 0, 0.1839], ["As", "2a", 0.2751, 1.0218, 0.7556], ["S", "2a", 0.0974, 0.3729, 0.4314], ["S", "2a", 0.4102, 0.5684, 0.4565], ["S", "2a", 0.4836, 0.8117, 0.9199]], "relaxed_in": "r²SCAN+rVV10", "starting_structure": "a calculated one from the Alexandria database"}, "values": {"electron_mass_mₑ": 0.69, "electron_masses_by_direction_mₑ": {"at 10° from a": 0.58, "along b": 0.62, "at 10° from the normal to the ab plane": 0.99}, "electron_density_of_states_mass_mₑ": 1.5, "effective_density_of_conduction_states_at_300_K_per_cm3": 4.4e+19, "conduction_bottom_at": "zone-boundary point k = (0.5, 0, 0)", "distance_to_the_next_conduction_band_eV": 0.26, "hole_mass_mₑ": 1.6, "hole_masses_by_direction_mₑ": {"at 25° from [101]": 0.95, "along b": 1.5, "at 4° from [10−1]": 4.8}, "hole_density_of_states_mass_mₑ": 3.4, "effective_density_of_valence_states_at_300_K_per_cm3": 1.6e+20, "valence_top_at": "near k = (0.35, 0, 0.4)", "distance_to_the_next_valence_band_eV": 0.28}, "ground_state": {"method": "r²SCAN+rVV10", "program": "dft", "energy_above_hull_meV_per_atom": 0, "magnetic_order": "none"}, "notes_on_the_results": {"notes": ["The valence band comes within 0.02 eV of its top at the zone-boundary point k = (0.5, 0, 0) too.", "HSE06 puts the conduction bottom near k = (0.32, 0, −0.42), so the electrons' masses may differ from these."]}, "run_times": {"this_property": ["r²SCAN+rVV10 single point with band energies, 5 runs (10 atoms, 45 k-points): from 9 s (bands at 70 k-points) to 31 s (bands at 320 k-points) on 16 vCPUs (Intel Xeon), summing to 93 s.", "r²SCAN+rVV10 single point with band energies, 2 runs (10 atoms, 45 k-points): 5 s (bands at 1 k-point) and 20 s (bands at 29 k-points) on 4 vCPUs.", "BoltzTraP2, band interpolation and Boltzmann transport (10 atoms, 4 bands, 590 irreducible k-points): 26 s on 4 vCPUs (AMD EPYC).", "Together these used 28 vCPU-minutes."]}}